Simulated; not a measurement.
{"formula": "La3MgIn", "space_group": "C2/m", "property": "electric field gradients and quadrupole couplings", "method": {"name": "r²SCAN", "program": "dft", "known_error": "These runs use the DFT code's usual PAW data, as the ground state did."}, "notes": ["The gradients are for atoms at rest. Vzz is the tensor's principal value of largest size. A coupling is the size of eQVzz/h, for the isotope's tabulated quadrupole moment Q (Stone, IAEA, INDC(NDS)-0833, 2021). A site's number counts its element's sites in the structure's order.", "Spin–orbit coupling is left out, which can move the gradients at and beside In. In our tests it moved some heavy elements' by next to nothing, and Bi's in Bi₂Se₃ by over half.", "At La1, La2, La3 and Mg, a coarser mesh of k-points may change the gradient by up to a quarter, or by 0.04 × 10²¹ V/m² where it is small.", "The gradients are those of the magnetic state, whose order, uneven filling of the orbitals or slight distortion can give a site a gradient or an asymmetry that the structure's symmetry forbids. Where it makes a site's atoms differ, the largest is given. An NQR line leaves out the hyperfine field of that order, which would split it.", "The remaining notes are on the crystal's structure and ground state.", "r²SCAN can give a metal moments that are too large, or that the real one lacks, and can choose the wrong order."], "caution": "Some of these results are doubtful; see the notes after them.", "structure": {"cell": {"a": 17.024, "b": 3.815, "c": 10.666, "beta": 109.85}, "sites": [["La", "4i", 0.0719, 0, 0.4185], ["La", "4i", 0.1475, 0, 0.0122], ["La", "4i", 0.2609, 0, 0.6626], ["Mg", "4i", 0.3915, 0, 0.2786], ["In", "4i", 0.4711, 0, 0.8537]], "relaxed_in": "r²SCAN", "starting_structure": "a calculated one from the Alexandria database"}, "values": {"sites": {"La1": {"Vzz_1e21_V_per_m2": 12.8, "asymmetry": 0.18, "isotope": "139La", "quadrupole_coupling_size_MHz": 63.9, "highest_NQR_line_MHz": 13.6}, "La2": {"Vzz_1e21_V_per_m2": -4.2, "asymmetry": 0.3, "isotope": "139La", "quadrupole_coupling_size_MHz": 20.9, "highest_NQR_line_MHz": 4.45}, "La3": {"Vzz_1e21_V_per_m2": -6.51, "asymmetry": 0.94, "isotope": "139La", "quadrupole_coupling_size_MHz": 32.4, "highest_NQR_line_MHz": 6.3}, "Mg": {"Vzz_1e21_V_per_m2": -0.35, "asymmetry": 0.7, "isotope": "25Mg", "quadrupole_coupling_size_MHz": 1.7, "highest_NQR_line_MHz": 0.472}, "In": {"Vzz_1e21_V_per_m2": 12.6, "asymmetry": 0.48, "Vzz_axis": "along b", "isotope": "115In", "quadrupole_coupling_size_MHz": 235, "highest_NQR_line_MHz": 38.5}}}, "ground_state": {"method": "r²SCAN", "program": "dft", "energy_above_hull_meV_per_atom": 76, "magnetic_order": "antiferromagnetic"}, "notes_on_the_results": {"notes": ["Where the asymmetry is near 1, Vzz's sign and axis say little.", "The remaining notes are on the crystal's structure and ground state.", "In its magnetic order, a distortion strains the crystal by up to 0.3% and shifts atoms by up to 0.01 Å, which is averaged out in the structure that is given."]}, "run_times": {"this_property": ["r²SCAN single point with electric field gradients (20 atoms, 320 k-points, spin-polarised): 25 min on 16 vCPUs (Intel Xeon).", "r²SCAN single point with electric field gradients on a coarser k-mesh as a check (20 atoms, 150 k-points, spin-polarised): 9.0 min on 16 vCPUs (Intel Xeon).", "Together these used 9.0 vCPU-hours."]}}